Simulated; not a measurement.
{"formula": "Ag2SO3", "space_group": "P2_1/c", "property": "point defect", "of": {"defect": "C on O's site", "site": ["O", "4e", 0.3462, 0.2196, 0.784]}, "method": {"name": "HSE06 supercell at one k-point, with the atoms held where r²SCAN left them after a search in PBEsol, and corrected for its size", "program": "VASP 6.6.1, with our DFT code for the band gap and the permittivities, and pydefect 0.10.1 for the correction"}, "notes": ["Only the nearest neighbours are listed, so longer bonds may be left out.", "The remaining notes are on the crystal's structure and ground state.", "r²SCAN puts Cu's and Ag's filled d levels too high, so such a compound's gap is typically 0.8 to 1.5 eV too narrow, and can close."], "caution": "Some of these results are doubtful; see the notes after them.", "values": {"host_band_gap_eV": 3.51, "stable_charges": null, "transition_levels": [{"charges": "0/-2", "above_valence_band_eV": null, "below_conduction_band_eV": null}]}, "structure": {"cell": {"a": 4.603, "b": 8.01, "c": 10.276, "beta": 111.88}, "sites": [["Ag", "4e", 0.069, 0.0217, 0.2027], ["Ag", "4e", 0.3652, 0.1129, 0.5641], ["S", "4e", 0.313, 0.7076, 0.6201], ["O", "4e", 0.1644, 0.6238, 0.1281], ["O", "4e", 0.3086, 0.6944, 0.4721], ["O", "4e", 0.3462, 0.2196, 0.784]], "relaxed_in": "r²SCAN", "starting_structure": "a measured one from the Crystallography Open Database"}, "ground_state": {"method": "r²SCAN", "program": "our DFT code", "energy_above_hull_meV_per_atom": 97, "magnetic_order": "none"}, "notes_on_the_results": {"notes": ["Charges from +2 to −2 were calculated, in a supercell of 96 atoms whose images lie 12.2 Å apart. There, at one mean-value k-point, away from Γ, VASP relaxed 19 defect structures with PBEsol, and then, with r²SCAN, the best at each charge that the defect held. A relaxation stops, often at its first step in the second functional, once it is predicted to gain under 4 meV more in the first or 8 meV in the second, and that gain is counted. One that runs out of steps may have up to 50 meV left. The size correction (after Kumagai and Oba) uses a static permittivity of 8.4 to 11.1 by axis. Of three sites it is on the one that is lowest at a charge of −2, by 0.33 and 0.50 eV in PBEsol. Its other charges were started only there, and on another site its levels may differ.", "VASP then ran HSE06 on two of the defect's structures and on the perfect cell, with the atoms held. Those are the states that were stable in r²SCAN or might become so, and the hybrid hasn't tested any other charge. The valence-band top is the perfect cell's highest level, moved by r²SCAN's step from its k-point to the true top, and the gap of 3.5 eV is HSE06's by our DFT code.", "The study in r²SCAN has these doubts. At a charge of −2, but for the move of the conduction-band bottom to HSE06's, electrons are bound hardly more deeply than in the perfect crystal, if at all, and may lie on the host. So that charge isn't counted. Whether a charge more negative than 0 is stable isn't known, since that turns on an energy that this method can't give. The hybrid ran only on its structures, so a level beside a charge of −2 isn't settled here either.", "As the Fermi level rises through the gap, the defect's charge seems to go from 0 to −2. (0/−2) isn't settled: at a charge of −1, the search for a trapped hole found only one that has at most a quarter of its orbital on any one atom, and whose depth this method can't give. Such a carrier can still be a small polaron that one atom shares with its neighbours. By r²SCAN or r²SCAN+rVV10, with the self-interaction taken out, most that we examined had over two thirds of their orbital on seven atoms. Whatever that state's energy, the charges 0 and −2 cross 2.50 eV above the valence-band top and 1.01 eV below the conduction-band bottom. The charge of 0 may not be stable at all, since the state at a charge of −1 may lie lower. No positive state was found to be stable in the gap.", "Counting from the valence-band top, the study from r²SCAN's energies, in the same gap, has (0/−2) unsettled at 2.56 eV. Not all of that study's levels are settled.", "At a charge of −2, it has 1 S at 1.69 Å and 4 Ag at 2.07 to 2.31 Å, where O had 1 S at 1.51 Å and 1 Ag at 2.45 Å, and lies 0.6 Å off the site, and one Ag atom has moved 1.5 Å off its site. At a charge of 0, it has 1 O at 1.23 Å, where O had 1 S at 1.51 Å (of which 1 S is now 1.80 Å away), and lies 1.8 Å off the site, and one Ag atom has moved 1.4 Å towards the defect's site.", "At a charge of 0, HSE06 leaves a force of 1.0 eV/Å, net of any in the perfect cell, on an atom, so that state might gain up to some tenths of an eV by relaxing.", "HSE06 often makes so wide a gap too narrow, by a few tenths of an eV or, in the widest, by over 2 eV, so levels may lie further from one edge or both than is given, and one just inside the true gap may be missed."], "on_the_method": {"known_error": "Only two deep acceptors' levels were checked, which were 0.06 and 0.13 eV deeper than measured."}}, "run_times": {"this_property": ["Our DFT code, r²SCAN single point (24 atoms, 36 k-points): 14 s on 4 vCPUs (AMD EPYC).", "Our DFT code, HSE06 single point with band energies (24 atoms, 45 k-points, bands at 3 k-points): 5.0 min on 16 vCPUs (AMD EPYC).", "Our DFT code, r²SCAN single point with band energies (24 atoms, 64 k-points, bands at 4 k-points): 10 s on 16 vCPUs (AMD EPYC).", "Our DFT code, r²SCAN DFPT Γ-point phonons, permittivity and Born charges with their ground state (24 atoms, 54 k-points, further k-points of its own for the field's response): 6 s on one H100 GPU.", "pydefect, finite-size charge corrections, 27 runs: 2 to 5 s each on 4 vCPUs, summing to 72 s.", "Its runs, timed or not, include those on the perfect crystal, and the semilocal search for the defect's structures."]}}